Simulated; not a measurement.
{"formula": "Ce2CuBr8", "space_group": "P1", "property": "magnetic ground state among collinear orders", "method": {"name": "r²SCAN+rVV10", "program": "dft", "known_error": "On compounds of Ce, Yb and the actinides in our tests, it told rightly whether a magnet has a net moment or is an antiferromagnet in 29 of 41, and gave moments to 30 of 43 that have no magnetic order. Its competing phases and elements may have used any of our builds. Put on one zero, their energies agreed within 0.13 meV per atom in nine of ten, but about one magnetic run in fifty ended in another state."}, "notes": ["The moments are spins alone, and a site's is that within a sphere whose radius is about 0.4 of its atom's shortest bond.", "A label such as Ce1 counts that element's sites, in the structure's order.", "The crystal's structure is within 0.1 Å of space group P-1.", "r²SCAN leaves the 4f electron of trivalent Ce at the Fermi level, which can make an insulator a metal. A partly filled 4f shell has several states in r²SCAN, and a calculation can end in one that is up to 0.1 eV per atom above the lowest. r²SCAN binds monovalent Cu in halides too weakly against divalent Cu and the metal, by 0.3 to 0.5 eV for each Cu atom in our tests against measurement. So it makes the real CuCl, CuBr and CuI unstable, and halides with less Cu too stable.", "Without a U, r²SCAN+rVV10 can turn an insulating oxide or halide with moments into a metal.", "r²SCAN+rVV10 can give a metal moments that are too large, or that the real one lacks, and can choose the wrong order.", "The moment on Ce is the spin alone, without the orbital moment, which opposes the spin and is usually larger."], "caution": "Some of these results are doubtful; see the notes after them.", "values": {"magnetic_order": "ferrimagnetic", "kind_of_order_is_decided_in_this_method": true, "net_moment_μB_per_formula_unit": 0.9, "magnetisation_T": 0.032, "site_moments_μB": {"Ce1": 0.95, "Ce2": -0.95, "Cu": 0.47, "Br6": 0.08, "Br5": 0.06, "Br2": 0.07, "Br1": 0.08}, "spin_polarisation_at_fermi_level_percent": -33, "list_of_orders_from_another_structure_or_filling": [{"order": "spins opposed in all of the Cu–Cu pairs at 3.95 Å, half of the Ce–Ce pairs at 5.15 Å, half at 6.70 Å, none at 7.38 Å and half of the Ce–Cu pairs at 4.37 Å", "energy_meV_per_magnetic_atom": -46}, {"order": "spins opposed in all of the Cu–Cu pairs at 3.95 Å, half of the Ce–Ce pairs at 5.15 Å, half at 6.70 Å, all at 7.38 Å and half of the Ce–Cu pairs at 4.37 Å", "energy_meV_per_magnetic_atom": -46}, {"order": "spins opposed in none of the Cu–Cu pairs at 3.95 Å, none of the Ce–Ce pairs at 5.15 Å, all at 6.70 Å, all at 7.38 Å and none of the Ce–Cu pairs at 4.37 Å", "energy_meV_per_magnetic_atom": -32}, {"order": "Ce opposed to Cu (spins opposed in none of the Cu–Cu pairs at 3.95 Å, none of the Ce–Ce pairs at 5.15 Å, none at 6.70 Å, none at 7.38 Å and all of the Ce–Cu pairs at 4.37 Å) (0.4 μB on Cu)", "energy_meV_per_magnetic_atom": -4.3}, {"order": "the ground state's order (spins opposed in none of the Cu–Cu pairs at 3.95 Å, all of the Ce–Ce pairs at 5.15 Å, all at 6.70 Å, all at 7.38 Å and half of the Ce–Cu pairs at 4.37 Å)", "energy_meV_per_magnetic_atom": -2.1}, {"order": "parallel spins (0.4 μB on Cu)", "energy_meV_per_magnetic_atom": 0}]}, "structure": {"cell": {"a": 4.124, "b": 7.695, "c": 10.751, "alpha": 95.5, "beta": 100.53, "gamma": 95.88}, "sites": [["Ce", "1a", 0, 0, 0], ["Ce", "1a", 0.259, 0.6535, 0.6085], ["Cu", "1a", 0.6227, 0.3284, 0.3037], ["Br", "1a", 0.0865, 0.5564, 0.3217], ["Br", "1a", 0.1667, 0.0969, 0.286], ["Br", "1a", 0.4085, 0.0212, 0.7892], ["Br", "1a", 0.508, 0.7834, 0.0931], ["Br", "1a", 0.5635, 0.2969, 0.0645], ["Br", "1a", 0.6873, 0.3575, 0.5431], ["Br", "1a", 0.7506, 0.8699, 0.515], ["Br", "1a", 0.8535, 0.6318, 0.8188]], "relaxed_in": "r²SCAN+rVV10", "starting_structure": "a calculated one from the Alexandria database"}, "ground_state": {"method": "r²SCAN+rVV10", "program": "dft", "energy_above_hull_meV_per_atom": 39}, "notes_on_the_results": {"notes": ["By their coarse meshes of k-points, the list's energies can be several meV off.", "The runs in the list of orders had another structure, spin state or filling of the orbitals than the ground state, so their energies don't measure the coupling of its spins.", "The polarisation is averaged over about 0.1 eV, and is negative since it favours the minority spin.", "The crystal's relaxation began in space group C2/m with 11 atoms in the primitive cell, and didn't keep that symmetry.", "Ce spins are parallel out to 4.12 Å, and opposed in all of the Ce1–Ce2 pairs at 5.06 Å and in all at 5.10 Å.", "This is the lowest state found from 16 collinear starts. The list's distances and energies, per Ce or Cu atom, are from rougher runs with fewer k-points, on the structure to which parallel spins first relaxed. With the two compared states relaxed and with the full k-points, this state lies 23 meV per Ce or Cu atom below parallel spins. The order that is lowest in the list ends 25 meV per Ce or Cu atom above this one. The list leaves out further states, from −6.6 up.", "This order ends lower than in the list, after a relaxation that strains the crystal by up to 7.5% and shifts atoms by up to 0.40 Å.", "Parallel spins gain 46 meV per Ce or Cu atom by a distortion that changes the crystal's symmetry, to which an opposed order led, and the comparison allows for that. Much of that gain may come from another filling of the f orbitals, and not from the atoms' moves.", "The ground state's Fermi level lies about 0.1 eV below a gap of about 0.8 eV, with 1 hole between them for every 11 atoms. It isn't a half-metal: the majority spin has a gap of 0.95 eV, but the bands that touch have opposite spins."]}}